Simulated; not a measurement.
{"formula": "DyBi2O4Br", "space_group": "P4/mmm", "property": "electric field gradients and quadrupole couplings", "method": {"name": "r²SCAN", "program": "our DFT code", "known_error": "In our tests on 74 crystals, 83 quadrupole couplings of various elements lay typically 10% from the measured ones, and within 25% four times in five, though small ones can be far off."}, "notes": ["The gradients are for atoms at rest. Vzz is the tensor's principal value of largest size. A coupling is the size of eQVzz/h, for the isotope's tabulated quadrupole moment Q (Stone, IAEA, INDC(NDS)-0833, 2021, and for Bi arXiv:2503.19488). The gradients are calculated with harder PAW data than usual, which can change the gradients at elements other than Bi by about a tenth.", "Spin–orbit coupling is left out, which can move the gradients at and beside Bi. In our tests it moved some heavy elements' by next to nothing, and Bi's in Bi₂Se₃ by over half.", "Any hyperfine field from the 4f moments of Dy is left out.", "The remaining notes are on the crystal's structure and ground state.", "Dy is calculated as trivalent, with its 4f electrons held in the core, so their moment and levels are left out. Its PAW file is pslibrary's, regenerated with an added f projector that was set by agreement with VASP.", "The gap in r²SCAN is typically 20 to 30% too narrow, by our tests.", "With spin–orbit coupling a gap in r²SCAN is usually too narrow, so it needn't be nearer the real one than the gap without.", "The ground state's values with spin–orbit coupling are our DFT code's without it, plus the changes that VASP finds in r²SCAN, since our DFT code can't add it with our PAW files that hold 4f electrons in the core."], "caution": "Some of these results are doubtful; see the notes after them.", "values": {"sites": {"Dy": {"Vzz_1e21_V_per_m2": null}, "Bi": {"Vzz_1e21_V_per_m2": -23.3, "asymmetry": 0.0, "Vzz_axis": "along c", "isotope": "209Bi", "quadrupole_coupling_size_MHz": 238, "highest_NQR_line_MHz": 39.6}, "O": {"Vzz_1e21_V_per_m2": 6.53, "asymmetry": 0.9, "isotope": "17O", "quadrupole_coupling_size_MHz": 4.04, "highest_NQR_line_MHz": 1.09}, "Br": {"Vzz_1e21_V_per_m2": 4.14, "asymmetry": 0.0, "isotope": "79Br", "quadrupole_coupling_size_MHz": 30.9, "highest_NQR_line_MHz": 15.5}}}, "structure": {"cell": {"a": 3.876, "c": 9.256}, "sites": [["Dy", "1a", 0, 0, 0], ["Bi", "2h", 0.5, 0.5, 0.2677], ["O", "4i", 0, 0.5, 0.1485], ["Br", "1b", 0, 0, 0.5]], "relaxed_in": "r²SCAN", "starting_structure": "a measured one from the Crystallography Open Database"}, "ground_state": {"method": "r²SCAN", "program": "our DFT code", "energy_above_hull_meV_per_atom": 0, "magnetic_order_without_4f_moments": "none"}, "notes_on_the_results": {"notes": ["In 10²¹ V/m², Vzz comes out as −3.98 (asymmetry 0.00) at Dy. That isn't given as a value, since the 4f electrons are frozen as a round shell, which leaves out their own gradient.", "By Löwdin's projections, Bi's p orbital along the axis of Vzz holds 0.67 electrons, and the two across it 0.54 each on average. These counts move charge from anions to cations, so they compare only between sites with like neighbours, and to about 0.03 electron. In our tests an imbalance of under 0.2 electron followed the gradient poorly.", "Where the asymmetry is near 1, Vzz's sign and axis say little.", "The remaining notes are on the crystal's structure and ground state.", "The ground state's band edges weren't searched for again with spin–orbit coupling, so its gap with that may be too wide."]}, "run_times": {"this_property": ["Our DFT code, r²SCAN single point with electric field gradients (8 atoms, 256 k-points, 800 eV cutoff): 13 s on 4 vCPUs (AMD EPYC).", "Our DFT code, r²SCAN single point (8 atoms, 256 k-points): 11 s on 4 vCPUs (AMD EPYC).", "Together these used 96 vCPU-seconds."]}}